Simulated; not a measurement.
{"formula": "MgCN2", "space_group": "R-3m", "property": "point defect", "of": {"defect": "interstitial H"}, "method": {"name": "r²SCAN supercell at one k-point, searched from several starting structures in PBEsol, corrected for its size, and set against HSE06's band edges", "program": "VASP 6.6.1, with our DFT code for the band edges and the permittivity, and pydefect 0.10.1 for the correction", "known_error": "Hydrogen's levels were 0.07 eV from measured ones on average in eight semiconductors, though in wide gaps it came out deep where a shallow state is also seen; formation energies were 0.5 eV off for Schottky and Frenkel pairs, nearly all in halides, and a like calculation of neutral oxygen vacancies was 0.8 eV off."}, "notes": ["Charges from +1 to −1 were calculated, in a supercell of 60 atoms whose images lie 9.5 Å apart. There, at one mean-value k-point, away from Γ, VASP relaxed nine defect structures with PBEsol, and then, with r²SCAN, the best at each charge that the defect held. A relaxation stops, often at its first step in the second functional, once it is predicted to gain under 4 meV more in the first or 8 meV in the second, and that gain is counted. One that runs out of steps may have up to 50 meV left. The size correction (after Kumagai and Oba) uses a static permittivity of 6.1 to 12.1 by axis.", "H₂ is taken as no richer than at 1000 K and 1 bar, and all else is at 0 K.", "Only its likeliest places were calculated, so a lower one may have been missed. Only the nearest neighbours are listed, so longer bonds may be left out. HSE06 often makes so wide a gap too narrow, by a few tenths of an eV or, in the widest, by over 2 eV, so levels may lie further from one edge or both than is given, and one just inside the true gap may be missed. The edges' error also passes into the formation energies of charged states, and of those with a shallow or localised carrier.", "The remaining notes are on the crystal's structure and ground state.", "The gap in r²SCAN is typically 20 to 30% too narrow, by our tests."], "caution": "The crystal's structure or ground state is in some doubt; see the notes after the results.", "values": {"host_band_gap_eV": 5.08, "stable_charges": [1, -1], "transition_levels": [{"charges": "+1/-1", "above_valence_band_eV": 2.53, "below_conduction_band_eV": 2.55}], "formation_energy_with_fermi_level_at_valence_band_top_eV": {"+1": 0.1, "0": 3.05, "-1": 5.15}, "formation_energy_with_fermi_level_in_mid_gap_eV": 2.61, "growth_for_these_energies": {"favours_the_defect": "most", "chemical_potentials_from_elements_at_0_K_eV": {"H": -0.71}, "in_equilibrium_with": ["H₂ gas at 1000 K and 1 bar"]}, "capture_of_a_carrier": {"charge_before": 0, "captures": "hole", "zero_phonon_line_eV": 2.96, "relaxation_energy_eV": 2.3, "mean_phonon_energy_meV": 92, "huang_rhys_factor": 24.9, "classical_barrier_to_nonradiative_capture_eV": 0.05, "emission_peak_if_radiative_eV": null, "emission_width_at_300_K_eV": null}}, "structure": {"cell": {"a": 3.264, "c": 14.125}, "sites": [["Mg", "3a", 0, 0, 0], ["C", "3b", 0, 0, 0.5], ["N", "6c", 0, 0, 0.4134]], "relaxed_in": "r²SCAN", "starting_structure": "a calculated one from the Materials Project"}, "ground_state": {"method": "r²SCAN", "program": "our DFT code", "energy_above_hull_meV_per_atom": 0, "magnetic_order": "none"}, "notes_on_the_results": {"notes": ["Aligned by the mean electrostatic potential, HSE06's valence-band top lies 0.53 eV below r²SCAN's, and its conduction-band bottom 0.26 eV above r²SCAN's, whose gap is 4.29 eV with the supercell's settings. Unless it is said below, a deep level stays put while those edges move, so its depth changes by that edge's shift.", "The level (+1/−1) takes more than one electron at once (negative U), and there the charge 0 lies 0.43 eV higher.", "At a charge of +1, it has 1 N at 1.06 Å. At a charge of −1, it has 1 C at 1.12 Å.", "At a charge of 0 the defect can capture a hole from the valence-band top, which frees 2.96 eV. The atoms then move, by 2.2 amu^½ Å in mass-weighted distance, and give 2.30 eV to phonons, so the emission peaks at 0.66 eV. Of that relaxation, 0.44 eV is the correction for the cell's size, mostly for the ions' polarisation beyond it. The motion and its forces are only those within the cell. By the forces that set off that motion, the phonons' mean energy is 92 meV, and so the Huang–Rhys factor is 25. That makes the band 1.08 eV wide at half its height in the cold, and 1.11 eV at 300 K. The two states' parabolas cross 0.05 eV up, which is the classical barrier to capture without light. Any error in HSE06's gap passes into these energies. This capture is at the level (+1/0), 2.96 eV above the valence-band top and 2.13 eV below the conduction-band bottom. That isn't among the levels above, since the state at a charge of 0 misses being stable by 0.43 eV where it comes nearest. In that state, with one unpaired electron and 75% of the atoms' spin on one C and one N, it has 1 N at 1.05 Å. Stiff modes rule the phonons' mean energy, so the Huang–Rhys factor is a lower bound. By these energies so much of what the capture frees goes to phonons that it would hardly give light, so its peak and width are only for information. The hole is taken from its band's edge, though by this method it first traps itself in this crystal, by 0.18 eV, which would lower the zero-phonon line by as much. In our tests in GaN, this method's emission peaks were 0.15 to 0.9 eV too low.", "The remaining notes are on the crystal's structure and ground state.", "Learned potentials relaxed some other structures of this formula and put them higher, and DFT didn't calculate them, so one may still be lower."]}, "run_times": {"this_property": ["Our DFT code, r²SCAN single point (4 atoms, 196 k-points): 2 s on 4 vCPUs (AMD EPYC).", "Our DFT code, HSE06 single point with band energies (4 atoms, 108 k-points, bands at 3 k-points): 5 s on 16 vCPUs (AMD EPYC).", "Our DFT code, r²SCAN single point with band energies (4 atoms, 392 k-points, bands at 4 k-points): 2 s on 4 vCPUs (AMD EPYC).", "Our DFT code, r²SCAN DFPT Γ-point phonons, permittivity and Born charges with their ground state (4 atoms, 196 k-points, 196-point k-mesh for the density and further k-points of its own for the field's response): 5 s on 4 vCPUs (AMD EPYC).", "pydefect, finite-size charge corrections, 11 runs: 1 to 2 s each on 4 vCPUs (AMD EPYC), summing to 20 s.", "Its runs, timed or not, include those on the perfect crystal, and any on an element, but not those behind its hull of competing phases."]}}